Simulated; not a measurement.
{"material": "amorphous SiO₂/largely crystalline HfO₂ with an oxide layer of 50% Sm and 50% Ti", "family": "dipole layers between amorphous silica and largely crystalline hafnia", "design": {"dopant": "Ti", "codopant": "Sm", "share": 50}, "added_cations_1e14_per_cm2": {"Sm": 3.63, "Ti": 3.63}, "method": "Learned potentials made this structure. NEP89 quenched the two films, and PET-MAD relaxed them, and then, with every mass set to 25 u, melted the middle of the stack at 5000 K, held it at 3200 K for 4.5 ps, cooled it to 1400 K in 9 ps and then to 100 K, and relaxed it. r²SCAN in our DFT code at 500 eV (PAW, Γ point, dipole correction) then relaxed it for up to 12 steps, towards 0.12 eV/Å. Atoms tagged 0 stayed where the potentials put them, and those tagged 2 moved as one body. The undoped stacks' and crystalline oxides' values were calculated beforehand in our DFT code, with the same PAW files. A threshold shift is the vacuum step of a blank, which is the same stack with a layer of HfO₂, less this stack's. The learned potential is poor for open 4f shells, so it melted Y in place of Sm, and only the DFT relaxation tells the two apart. There Sm is trivalent, with its 4f electrons held in the core, so their levels are left out of the gap.", "check_against_measurements": "This method missed its check: for six elements, differences between mean shifts were 0.32 V off, where 0.25 was allowed and predicting no change gives 0.44. That supports a large change's direction, and not its size. The other quantities are unchecked. No measured shift was compared for Sm. Measured with Ti alone, in other stacks: about +0.25 V for 1 nm of its oxide (Maeng et al., Applied Physics Letters 96, 082905, 2010).", "limits": "There is no silicon channel, gate metal or fixed charge, and the layer was put at the interface by hand. The potentials have no explicit long-range electrostatics. PET-MAD's energies favour large dipoles more than r²SCAN's do, so it probably exaggerates differences between layers. The slab's free faces can set its gap. The melt's height is fixed by an assumed volume for each oxide, which the added thickness mostly repeats.", "note": "This is one small glass. Its step scatters from glass to glass by 0.6 to 1.2 V, depending on the layer, so only the mean of many is a prediction. A state's shares are as our DFT code divides it among the atoms, and another division would give other shares.", "caution": "Some of these results are doubtful; see the notes after them.", "zero_of_the_shifts": "The blank only adds HfO₂ to HfO₂, which should shift nothing, yet its vacuum step lies 0.26 ± 0.05 V from that of the stack with no layer, for an unknown cause. So the zero of these shifts is unsure by about that much, and those from the blank were mostly more negative than the measured ones. This layer's mean shift is negative from the blank and positive from the stack with no layer, so the calculation doesn't show which way it moves a threshold.", "threshold_shift_of_all_cells_V": {"mean": -0.202, "standard_error": 0.065, "cells": 126, "mean_from_the_stack_with_no_layer": 0.062}, "r2SCAN": {"vacuum_step_hafnia_less_silica_eV": -1.276, "slab_gap_eV": 3.107, "highest_filled_state_shares": {"O": 0.93, "Si": 0.0, "Hf": 0.05, "Ti": 0.0, "Sm": 0.02}, "lowest_empty_state_shares": {"O": 0.21, "Si": 0.01, "Hf": 0.03, "Ti": 0.75, "Sm": 0.01}, "threshold_shift_V": -1.11, "largest_force_left_eV_per_angstrom": 0.075, "dopants": {"Sm": {"effective_coordination_number": 5.69, "oxygen_bond_angstrom": 2.331, "share_of_its_oxygens_on_Si": 0.3, "share_of_its_oxygens_on_Hf": 0.7}, "Ti": {"effective_coordination_number": 4.09, "oxygen_bond_angstrom": 1.845, "share_of_its_oxygens_on_Si": 0.38, "share_of_its_oxygens_on_Hf": 0.44}}, "Si_O_Si_bridges": 42, "oxygens_on_one_Si": 12, "O_O_bonds": 0}, "structure_from_the_learned_potentials": {"cell_angstrom": [10.5, 10.5, 29.0], "elements": "O Si Si Si O O O Si O O O Si Si O Si O Si Si Si O Si O O Si O O O Si Si O O O O O Si O O Si O O Si O O O O Si O O Si O O O O Si O Si O O O Si Si O O Si O O O O O O O O Hf O O Hf O O O O Hf O O Hf Hf O Hf O O O Hf O Hf O O O O O Hf O Hf O O O Hf O O Hf O O Hf Hf O O Hf O O O O Hf Hf O O O O Hf O Hf O O Hf O O O Hf O O O Hf O Hf O O Hf O O O O O O Ti Sm O O Ti Sm O O Sm Ti O Ti Sm O O O", "tags": "1110001111100100011011100101100111000101100000110010101100000111001000012121221112122112221111122121211122121111212222112211112222121122222211211111111111111111111111", "positions_angstrom": [[9.524, 1.362, 16.476], [8.829, 2.828, 16.688], [6.73, 6.988, 9.088], [1.159, 3.825, 5.889], [6.919, 7.622, 5.905], [6.469, 1.469, 6.126], [10.032, 4.429, 9.911], [7.613, 2.644, 11.858], [1.554, 7.891, 12.09], [7.803, 10.121, 10.831], [7.49, 0.329, 14.577], [8.874, 3.632, 6.215], [10.361, 4.846, 8.39], [3.526, 3.377, 12.135], [3.841, 4.795, 5.693], [1.033, 4.197, 7.476], [7.846, 0.888, 6.804], [6.887, 0.575, 9.86], [3.765, 9.906, 10.068], [4.77, 3.497, 5.294], [8.843, 5.25, 10.707], [10.264, 0.453, 10.503], [3.591, 8.35, 10.461], [8.081, 8.376, 6.789], [1.217, 0.791, 8.126], [8.178, 4.141, 11.666], [1.856, 8.238, 7.307], [6.592, 7.54, 14.791], [0.813, 10.383, 9.42], [8.982, 2.022, 6.508], [10.392, 9.069, 8.758], [7.77, 5.825, 9.596], [6.09, 7.447, 10.535], [5.341, 5.256, 11.72], [2.26, 1.358, 7.023], [3.602, 4.779, 7.292], [3.718, 9.927, 8.516], [9.137, 0.139, 11.621], [2.317, 4.683, 5.101], [8.774, 1.575, 12.311], [3.922, 4.621, 11.201], [7.567, 8.204, 8.348], [1.594, 2.268, 5.874], [10.159, 4.002, 5.263], [4.715, 6.122, 5.371], [6.066, 3.047, 6.177], [6.432, 2.726, 12.954], [5.294, 0.094, 10.226], [0.318, 7.854, 7.782], [0.245, 6.421, 8.556], [2.837, 5.833, 11.111], [8.157, 9.908, 6.248], [4.105, 3.994, 9.753], [4.162, 3.597, 8.234], [6.897, 1.892, 20.116], [5.656, 6.837, 12.002], [7.372, 3.883, 5.653], [3.384, 2.216, 7.836], [7.768, 0.681, 8.389], [3.17, 9.232, 7.14], [5.41, 7.195, 6.381], [6.98, 2.092, 10.452], [9.445, 6.463, 11.621], [2.99, 7.385, 11.597], [5.585, 6.609, 7.896], [2.811, 0.039, 6.247], [2.207, 10.421, 10.372], [9.612, 7.793, 6.661], [8.996, 4.578, 7.537], [4.389, 8.449, 6.449], [5.712, 3.369, 7.749], [6.708, 7.133, 13.182], [4.203, 0.026, 23.471], [4.538, 0.737, 13.538], [5.676, 0.027, 22.086], [3.159, 0.013, 19.851], [2.911, 8.784, 23.843], [8.196, 7.025, 21.891], [0.15, 8.658, 16.525], [9.614, 5.006, 20.121], [3.12, 3.617, 16.354], [8.199, 3.526, 21.893], [4.4, 8.804, 20.241], [4.203, 3.527, 23.473], [6.788, 5.279, 22.377], [1.934, 7.032, 18.115], [3.282, 7.03, 19.725], [5.671, 7.028, 22.083], [0.104, 1.776, 23.894], [0.104, 8.778, 23.896], [5.732, 1.633, 18.163], [4.325, 5.264, 19.661], [3.259, 3.598, 19.779], [1.96, 10.364, 18.121], [4.317, 1.815, 19.654], [2.95, 0.028, 21.885], [5.351, 8.775, 23.899], [1.826, 8.798, 20.201], [9.455, 3.526, 23.474], [2.309, 1.735, 16.266], [1.537, 5.281, 22.372], [2.655, 8.665, 15.828], [1.953, 3.723, 18.205], [0.281, 5.842, 16.699], [1.541, 1.779, 22.37], [0.419, 7.03, 22.081], [7.269, 8.793, 20.285], [6.791, 1.777, 22.379], [8.092, 5.266, 18.044], [1.849, 1.708, 20.207], [0.603, 8.716, 18.431], [0.465, 5.292, 18.648], [5.675, 3.528, 22.086], [6.939, 5.185, 20.245], [1.54, 8.779, 22.369], [0.424, 0.028, 22.08], [0.102, 5.278, 23.896], [5.349, 5.278, 23.899], [10.016, 7.199, 19.072], [8.288, 3.607, 19.586], [9.453, 7.027, 23.473], [8.201, 0.021, 21.893], [4.573, 7.351, 18.148], [7.136, 7.467, 18.172], [9.439, 1.935, 19.884], [8.258, 0.287, 19.84], [2.948, 3.529, 21.889], [9.458, 0.025, 23.472], [8.162, 5.279, 23.847], [8.164, 1.779, 23.848], [5.824, 8.82, 18.772], [2.908, 5.283, 23.843], [4.283, 3.367, 14.807], [4.423, 10.296, 18.159], [6.789, 8.777, 22.376], [2.944, 7.036, 21.887], [0.423, 3.529, 22.081], [2.912, 1.78, 23.842], [4.2, 7.029, 23.472], [5.352, 1.777, 23.899], [3.206, 10.447, 16.496], [9.851, 3.494, 17.887], [8.162, 8.776, 23.849], [8.208, 6.727, 19.726], [0.138, 7.096, 14.314], [1.844, 5.339, 20.222], [8.664, 3.84, 15.486], [9.846, 10.148, 18.875], [5.115, 0.942, 16.197], [5.547, 8.766, 15.045], [4.674, 2.549, 13.297], [5.848, 5.594, 17.791], [8.101, 8.039, 15.17], [6.395, 6.205, 15.688], [10.361, 7.661, 12.684], [8.777, 5.949, 15.941], [6.974, 10.496, 18.263], [4.251, 7.418, 12.629], [9.32, 9.873, 15.217], [1.673, 7.027, 16.061], [2.757, 5.585, 15.88], [5.81, 0.058, 14.718], [0.537, 1.656, 18.354], [9.644, 9.526, 12.761], [7.441, 2.703, 17.652], [4.631, 3.488, 17.666]]}, "structure_after_r2SCAN": {"cell_angstrom": [10.5, 10.5, 29.0], "elements": "O Si Si Si O O O Si O O O Si Si O Si O Si Si Si O Si O O Si O O O Si Si O O O O O Si O O Si O O Si O O O O Si O O Si O O O O Si O Si O O O Si Si O O Si O O O O O O O O Hf O O Hf O O O O Hf O O Hf Hf O Hf O O O Hf O Hf O O O O O Hf O Hf O O O Hf O O Hf O O Hf Hf O O Hf O O O O Hf Hf O O O O Hf O Hf O O Hf O O O Hf O O O Hf O Hf O O Hf O O O O O O Ti Sm O O Ti Sm O O Sm Ti O Ti Sm O O O", "tags": "1110001111100100011011100101100111000101100000110010101100000111001000012121221112122112221111122121211122121111212222112211112222121122222211211111111111111111111111", "positions_angstrom": [[9.087, 1.308, 16.413], [8.377, 2.762, 16.649], [6.723, 6.988, 9.073], [1.159, 3.825, 5.889], [6.919, 7.622, 5.905], [6.469, 1.469, 6.126], [10.022, 4.421, 9.907], [7.552, 2.635, 11.873], [1.475, 7.894, 11.987], [7.768, 10.107, 10.797], [7.15, 0.297, 14.482], [8.874, 3.632, 6.215], [10.361, 4.846, 8.39], [3.383, 3.489, 12.191], [3.841, 4.795, 5.693], [1.033, 4.197, 7.476], [7.846, 0.888, 6.804], [6.863, 0.583, 9.844], [3.745, 9.933, 10.066], [4.77, 3.497, 5.294], [8.816, 5.216, 10.699], [10.24, 0.462, 10.502], [3.552, 8.375, 10.427], [8.081, 8.376, 6.789], [1.217, 0.791, 8.126], [8.176, 4.112, 11.677], [1.856, 8.238, 7.307], [6.302, 7.513, 14.662], [0.8, 10.395, 9.422], [8.982, 2.022, 6.508], [10.392, 9.069, 8.758], [7.748, 5.822, 9.607], [6.033, 7.464, 10.478], [5.272, 5.243, 11.61], [2.26, 1.358, 7.023], [3.602, 4.779, 7.292], [3.718, 9.927, 8.516], [9.09, 0.127, 11.591], [2.317, 4.683, 5.101], [8.698, 1.534, 12.331], [3.83, 4.629, 11.158], [7.567, 8.204, 8.348], [1.594, 2.268, 5.874], [10.159, 4.002, 5.263], [4.715, 6.122, 5.371], [6.066, 3.047, 6.177], [6.339, 2.777, 12.922], [5.272, 0.116, 10.222], [0.318, 7.854, 7.782], [0.245, 6.421, 8.556], [2.764, 5.845, 10.965], [8.157, 9.908, 6.248], [4.038, 3.892, 9.762], [4.162, 3.597, 8.234], [6.497, 1.713, 20.068], [5.564, 6.815, 11.907], [7.372, 3.883, 5.653], [3.384, 2.216, 7.836], [7.768, 0.681, 8.389], [3.17, 9.232, 7.14], [5.41, 7.195, 6.381], [6.97, 2.091, 10.444], [9.418, 6.438, 11.604], [2.913, 7.374, 11.505], [5.585, 6.609, 7.896], [2.811, 0.039, 6.247], [2.195, 10.455, 10.373], [9.612, 7.793, 6.661], [8.996, 4.578, 7.537], [4.389, 8.449, 6.449], [5.712, 3.369, 7.749], [6.605, 7.105, 13.086], [3.807, -0.144, 23.427], [4.354, 0.82, 13.349], [5.28, -0.143, 22.042], [2.773, -0.154, 19.819], [2.515, 8.613, 23.799], [7.8, 6.855, 21.847], [-0.212, 8.445, 16.477], [9.213, 4.864, 20.06], [2.739, 3.409, 16.278], [7.803, 3.356, 21.849], [4.019, 8.646, 20.208], [3.807, 3.356, 23.429], [6.391, 5.109, 22.333], [1.551, 6.854, 18.098], [2.894, 6.874, 19.692], [5.274, 6.857, 22.04], [-0.292, 1.606, 23.85], [-0.292, 8.607, 23.852], [5.336, 1.467, 18.165], [3.908, 5.1, 19.595], [2.862, 3.421, 19.721], [1.605, 10.167, 18.059], [3.93, 1.634, 19.668], [2.554, -0.143, 21.841], [4.955, 8.605, 23.855], [1.426, 8.628, 20.161], [9.059, 3.356, 23.43], [1.936, 1.531, 16.135], [1.141, 5.11, 22.328], [2.321, 8.506, 15.77], [1.56, 3.553, 18.126], [-0.006, 5.652, 16.616], [1.144, 1.608, 22.326], [0.023, 6.859, 22.037], [6.879, 8.611, 20.235], [6.394, 1.606, 22.335], [7.636, 5.117, 18.022], [1.466, 1.541, 20.17], [0.233, 8.528, 18.38], [0.101, 5.146, 18.602], [5.279, 3.357, 22.042], [6.539, 5.025, 20.218], [1.144, 8.609, 22.325], [0.028, -0.142, 22.036], [-0.294, 5.108, 23.852], [4.953, 5.108, 23.855], [9.583, 7.017, 18.941], [7.879, 3.461, 19.562], [9.057, 6.857, 23.429], [7.805, -0.15, 21.849], [4.156, 7.236, 18.1], [6.752, 7.33, 18.076], [9.024, 1.776, 19.821], [7.882, 0.111, 19.795], [2.552, 3.359, 21.845], [9.062, -0.146, 23.428], [7.766, 5.109, 23.803], [7.768, 1.609, 23.804], [5.444, 8.666, 18.727], [2.512, 5.112, 23.799], [4.125, 3.257, 14.891], [4.059, 10.16, 18.139], [6.393, 8.607, 22.332], [2.548, 6.866, 21.843], [0.027, 3.359, 22.037], [2.516, 1.609, 23.798], [3.804, 6.858, 23.428], [4.956, 1.606, 23.855], [2.857, 10.264, 16.46], [9.411, 3.41, 17.832], [7.766, 8.606, 23.805], [7.789, 6.567, 19.667], [0.14, 7.038, 14.25], [1.444, 5.15, 20.181], [8.176, 3.77, 15.452], [9.461, 9.956, 18.831], [4.739, 0.751, 16.138], [5.216, 8.709, 14.82], [4.568, 2.623, 13.294], [5.377, 5.412, 17.624], [7.786, 8.019, 15.119], [6.004, 6.192, 15.537], [10.317, 7.638, 12.64], [8.403, 5.925, 15.994], [6.602, 10.339, 18.223], [4.148, 7.349, 12.557], [9.062, 9.861, 15.128], [1.347, 6.849, 15.96], [2.451, 5.393, 15.841], [5.47, 0.015, 14.6], [0.149, 1.512, 18.262], [9.57, 9.489, 12.711], [7.002, 2.582, 17.611], [4.164, 3.246, 17.67]]}, "notes_on_the_results": {"known_limit": "Where our DFT code holds a lanthanide's 4f shell in the core, it uses pslibrary's PAW files with an added f projector. That projector was set by agreement with VASP, so a repeat in VASP isn't wholly independent. "}, "run_times": ["melt and quench of 2 cells with the learned potential PET-MAD, 64 runs (166 atoms): 2,433 to 7,972 s each on 4 vCPUs (AMD EPYC, Intel Xeon).", "r²SCAN relaxation in our DFT code, 128 runs (166 atoms): 126 to 1,040 s each on 16 vCPUs (AMD EPYC, Intel Xeon).", "HSE06 single point in our DFT code, 4 runs (166 atoms): 474 to 921 s each on 16 vCPUs (AMD EPYC)."]}